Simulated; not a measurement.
{"formula": "La2MnCuAs2O2", "space_group": "P-4m2", "property": "optical response and colour of a metal", "method": {"name": "r²SCAN", "program": "dft", "known_error": "In our tests on 21 metals, its reflectance near 633 nm missed the measured one by 4 percentage points in the median, but by 19 to 28 in copper, TiN and AuAl₂, and in an earlier test by 38 in VN."}, "notes": ["The spectrum is that of independent particles, without local fields or spin–orbit coupling. The free electrons' damping isn't calculated, but taken as 0.1 eV. The transitions between bands are smeared by 0.1 eV, and their lifetimes, which would smooth peaks and dips, are left out.", "A reflectance is a flat surface's at normal incidence, and the colour is that of its mirror reflection in daylight. They and ε are means over polarisations. The film is free-standing and has that mean ε, and the sunlight is AM1.5G. The sphere is far smaller than the wavelength, and a value for a range is a mean over photon energy.", "These are the figures of the magnetic order that is given, and can change much with that order. The plasma energy and colour can be far off if the moments are false. r²SCAN misplaces the f levels of La, so the transitions from or to them are unreliable.", "The lowest plasmon is taken as the first energy at which ε₁ rises through zero with an ε₂ under 2, or under 5 if that zero is sharp. The strongest peak of energy loss can lie far higher.", "The remaining notes are on the crystal's structure and ground state.", "r²SCAN can give a metal moments that are too large, or that the real one lacks, and can choose the wrong order."], "caution": "The crystal's structure or ground state is in some doubt; see the notes after the results.", "structure": {"cell": {"a": 4.099, "c": 8.883}, "sites": [["La", "2g", 0, 0.5, 0.3636], ["Mn", "1a", 0, 0, 0], ["Cu", "1b", 0.5, 0.5, 0], ["As", "2g", 0, 0.5, 0.8411], ["O", "1c", 0.5, 0.5, 0.5], ["O", "1d", 0, 0, 0.5]], "relaxed_in": "r²SCAN", "starting_structure": "a calculated one from the Open Quantum Materials Database"}, "values": {"unscreened_plasma_energy_of_free_electrons_eV": 2.15, "least_unscreened_plasma_energy_over_polarisations_eV": 0.71, "polarisation_of_plasmon_and_onset": "across c", "lowest_plasmon_eV": 1.09, "interband_onset_eV": null, "width_of_clear_window_above_plasmon_eV": 0.61, "reflectance_percent": {"450 nm": 35, "550 nm": 32, "633 nm": 29, "650 nm": 28}, "permittivity_at_633_nm": {"ε1": 11, "ε2": 1.8}, "interband_ε2": {"0.5 eV": 7.0, "0.75 eV": 7.5, "1 eV": 0.9, "1.25 eV": 0.33, "1.5 eV": 0.39, "2 eV": 2.3, "3 eV": 9.8, "5 eV": 6.7}, "colour_CIELAB": {"L*": 63, "a*": 2, "b*": -4, "C*": 4}, "sunlight_absorbed_by_an_opaque_piece_percent": 70, "daylight_through_a_10_nm_film_percent": 53, "width_of_hyperbolic_range_eV": 0.24, "absorption_of_a_small_sphere_in_water_um2_per_um3": {"400 to 700 nm": 6.7, "700 to 1350 nm": 5.2}, "mean_interband_ε2_from_800_to_2500_nm": 2.8}, "ground_state": {"method": "r²SCAN", "program": "dft", "energy_above_hull_meV_per_atom": 0, "magnetic_order": "ferromagnetic", "kind_of_order_is_decided_in_this_method": false}, "notes_on_the_results": {"notes": ["The free electrons' plasma energy is 2.15 eV (2.6 across c and 0.7 along c). The plasmon is given for light polarised across c, where the crystal conducts best. With the transitions between bands, the lowest plasmon lies at 1.09 eV, where that polarisation's ε₁ rises through zero and ε₂, with the free electrons' part, is 0.91. By axis, the lowest plasmons are: 1.09 eV across c and none under 8 eV (a zero at 0.15 eV is too damped) along c.", "Up to 8 eV, the mean ε₂ of the transitions between bands has local peaks of 10 at 3.1 eV, 7.3 at 5.2 eV and 7.4 at 6.2 eV. For light polarised across c, the ε₂ of the transitions between bands is already over 1 at 0.3 eV, the lowest energy that is looked at, so no onset is given. But it falls under 1 higher up. Counting only energies below 5 eV, it stays there longest from 1.00 eV, and that stretch ends at 1.70 eV. It stays under 1 from the plasmon up to 1.70 eV, which is a clear window of 0.61 eV.", "At 633 nm, depending on the polarisation, it reflects 29% across c and 31% along c, a contrast of 2 points.", "Between 0.5 and 5 eV, a small sphere of it in water absorbs with its most prominent peak at 0.98 eV, where its cross-section for each volume is 35 μm² per μm³ and ε is −3.1 + 1.9i for the polarisation that absorbs most. The sphere's plasmon needs ε₁ near −3.5 and a small ε₂.", "From 0.80 eV to 1.04 eV the crystal is hyperbolic: ε₁ is negative for one polarisation and positive for another, and in both larger in size than ε₂. The loss matters least at 0.92 eV, where ε is −5.4 + 3.0i across c and 7.5 + 0.95i along c. Its lower end is set by the negative ε₁, and just beyond it ε is −9.3 + 9.7i across c. Its upper end is set by the negative ε₁, and just beyond it ε is −0.98 + 1.2i across c.", "The remaining notes are on the crystal's structure and ground state.", "The magnetic order is undecided, since the lowest states are too close to rank with confidence."]}, "run_times": {"this_property": ["r²SCAN single point with independent-particle optics (8 atoms, 864 k-points, 73 empty bands, spin-polarised): 15 min on 16 vCPUs (AMD EPYC)."]}}